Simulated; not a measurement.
{"formula": "HgAl2Te3Se", "space_group": "P1", "property": "effective masses", "method": {"name": "r²SCAN+rVV10 without spin–orbit coupling or phonons, as the bare bands' conductivity masses, averaged over each edge's carriers at 300 K", "program": "The DFT code and BoltzTraP2 26.3.1", "known_error": "In our tests against HSE06 with spin–orbit coupling, r²SCAN's mean masses were 8% off for the electrons of 12 semiconductors and 13% off for the holes of nine, which were mostly too light."}, "notes": ["A carrier's mass is the harmonic mean over directions.", "The distance to the next band is the least at one k-point, among the states within 0.1 eV of the edge.", "Spin–orbit coupling on its heavy atoms can change the masses markedly.", "Coordinates of k are in the reciprocal axes of the conventional cell.", "The remaining notes are on the crystal's structure and ground state.", "The gap in r²SCAN+rVV10 is typically 20 to 30% too narrow, by our tests.", "With spin–orbit coupling a gap in r²SCAN+rVV10 is usually too narrow, so it needn't be nearer the real one than the gap without."], "structure": {"cell": {"a": 6.076, "b": 6.1, "c": 7.15, "alpha": 114.96, "beta": 113.85, "gamma": 91.15}, "sites": [["Hg", "1a", 0, 0, 0], ["Al", "1a", 0.2642, 0.7349, 0.4946], ["Al", "1a", 0.4974, 0.4957, 0.0179], ["Te", "1a", 0.1209, 0.5816, 0.7289], ["Te", "1a", 0.6145, 0.1437, 0.7284], ["Te", "1a", 0.8744, 0.8822, 0.291], ["Se", "1a", 0.4022, 0.3995, 0.2735]], "relaxed_in": "r²SCAN+rVV10", "starting_structure": "a calculated one from the Open Quantum Materials Database"}, "values": {"electron_mass_mₑ": 0.22, "electron_masses_by_direction_mₑ": {"at 5° from [110]": 0.16, "at 17° from [1−10]": 0.24, "at 16° from the normal to the ab plane": 0.3}, "electron_density_of_states_mass_mₑ": 0.26, "effective_density_of_conduction_states_at_300_K_per_cm3": 3.3e+18, "conduction_bottom_at": "zone-boundary point k = (0.5, 0.5, −0.5)", "distance_to_the_next_conduction_band_eV": 1.17, "hole_mass_mₑ": 0.79, "hole_masses_by_direction_mₑ": {"at 19° from the normal to the ac plane": 0.44, "at 15° from a": 0.87, "at 11° from [1−11]": 2.5}, "hole_density_of_states_mass_mₑ": 2.0, "effective_density_of_valence_states_at_300_K_per_cm3": 7e+19, "valence_top_at": "Γ", "distance_to_the_next_valence_band_eV": 0.02}, "ground_state": {"method": "r²SCAN+rVV10", "program": "dft", "energy_above_hull_meV_per_atom": 19, "magnetic_order": "none"}, "run_times": {"this_property": ["r²SCAN+rVV10 single point with band energies, 5 runs (7 atoms, 48 k-points): from 7 s (bands at 148 k-points) to 20 s (bands at 320 k-points) on 16 vCPUs, summing to 51 s.", "BoltzTraP2, band interpolation and Boltzmann transport (7 atoms, 4 bands, 673 irreducible k-points): 9 s on 4 vCPUs (AMD EPYC).", "Together these used 14 vCPU-minutes."]}}